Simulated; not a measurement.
{"material": "amorphous Si₀.₉Ga₀.₁O₁.₄₂N₀.₃₅ on Ga₂AsSb", "family": "amorphous insulators on silicon, germanium and other cubic channels", "design": {"channel": "Ga2AsSb", "host": "Si", "guest": "Ga", "share": 0.1, "nitrogen": 0.2}, "what": "one periodic stack of amorphous Si₀.₉Ga₀.₁O₁.₄₂N₀.₃₅ and Ga₂AsSb(001), with two interfaces", "formula": "Ga54As20N24O93Sb20Si54", "method": "A stack is periodic, with two abrupt interfaces on Ga₂AsSb(001), and has no native oxide, interlayer, hydrogen or fixed charge. Both of the channel's faces end in Ga. The insulator has just enough extra anions to take the electrons of the faces' cut bonds. The channel is an unstrained, ordered cell of eight atoms, and not a random alloy. The insulator was melted and quenched between the faces by the learned potential PET-MAD, with every mass set to 25 u, under restraints that keep the channel whole, its back bonds free of anions, the anions apart and the film unpolarised. Then r²SCAN relaxed it for up to about eight steps at one k-point, with the channel's inner planes held, and lined up the two sides by the potentials at their atoms. The insulator's edges are medians over 5 cells of the glass alone, which PET-MAD quenched and r²SCAN relaxed. They are from PBE0 with 1/ε∞ of exact exchange, in one snapshot of PET-MAD's zero-point and 300 K vibrations. The channel's edges are HSE06's at r²SCAN's lattice, with the valence edge raised as spin–orbit coupling raises r²SCAN's. The code is our DFT code, but for the channel's lattice and spin–orbit shift and the glass's ε∞, which are VASP's.", "check_against_measurements": {"summary": "This method failed its check, against internal photoemission from one group on 12 channels and photoemission from seven groups on silicon. Between channels, a change in the insulator's conduction edge over the channel's valence edge was 0.68 eV off (root mean square), where 0.5 was allowed and predicting no change gives 0.70. A change of insulator was 0.69 eV off for electrons, against 0.64, and 0.87 for holes, against 0.92. Without silica, both were about twice as far off as predicting no change. Against internal photoemission, the conduction edges of insulators other than silica lay 0.5 eV too low on silicon, on average, and 0.5 eV too high on germanium. Barriers for holes were 0.7 eV too high on average, and Al₂O₃'s and HfO₂'s on silicon 0.9 to 2.3 eV too high. Nine of the alloy channels weren't compared, SiGe among them. The channel's gap, which the barrier for electrons subtracts, is unchecked, as are the density, the permittivity and the bonds.", "properties": {}}, "caveats": ["The potential feels no long-range field, and it sets where the ions near the interface end up, and so the interface's dipole. Melting eight pairs again in r²SCAN moved their mean barriers by up to 0.7 eV, and the standard errors leave that out.", "A stack has a gap if r²SCAN gives it over 0.3 eV at its one k-point. The others are averaged in, and the mean is unsound if they are the majority.", "By our own rule, a cell is partly crystallised if its cations' strongest Bragg peak is over half a perfect crystal's. Glassy ones have 0.15 to 0.4 of it, and some lie between.", "The hybrid's gaps of these glasses can miss those of real films by about 2 eV either way. Silica's is 9.9 eV against a measured 8.9 (Afanas'ev and Stesmans, 2000)."], "this_stack": {"electron_barrier_ev": 3.448, "hole_barrier_ev": 3.546, "r2scan_gap_at_one_k_point_ev": 0.363}, "mean_of_all_stacks": {"electron_barrier_ev": null, "hole_barrier_ev": null, "percent_with_a_gap": 40.0}, "partly_crystallised": false, "strongest_bragg_peak_of_the_cations": 0.177, "mean_atom_of_the_channel_faces": {"bonds_to_insulator_anions": 1.812, "bonds_to_insulator_cations": 0.125, "bonds_along_the_face": 0.0, "share_with_under_four_bonds": 0.25}, "largest_force_left_ev_angstrom": 0.085, "quench_ps": 13.8, "structure_from_learned_potential": {"lattice_angstrom": [[11.814, 0.0, 0.0], [0.0, 11.814, 0.0], [0.0, 0.0, 33.443]], "sites_fractional": [["Ga", 0.0447, 0.0478, 0.424], ["Ga", 0.2641, 0.2375, 0.4463], ["Ga", 0.0371, 0.4767, 0.4547], ["Ga", 0.2128, 0.8024, 0.4789], ["Ga", 0.5631, 0.0152, 0.4333], ["Ga", 0.6847, 0.2778, 0.4519], ["Ga", 0.4929, 0.5733, 0.4433], ["Ga", 0.7448, 0.712, 0.4537], ["As", 0.1466, 0.3736, 0.4024], ["Sb", 0.3869, 0.1145, 0.3981], ["As", 0.1363, 0.8779, 0.3987], ["Sb", 0.3477, 0.6679, 0.3965], ["As", 0.6054, 0.3998, 0.3992], ["Sb", 0.8615, 0.1563, 0.4047], ["As", 0.6581, 0.8735, 0.3928], ["Sb", 0.8943, 0.6157, 0.4056], ["Ga", 0.0117, 0.2552, 0.3571], ["Ga", 0.2435, 0.0017, 0.3528], ["Ga", 0.0089, 0.7548, 0.3563], ["Ga", 0.2511, 0.5091, 0.3555], ["Ga", 0.5105, 0.2556, 0.3552], ["Ga", 0.7546, 0.0155, 0.3533], ["Ga", 0.5165, 0.7571, 0.355], ["Ga", 0.746, 0.504, 0.3571], ["As", 0.125, 0.125, 0.3091], ["Sb", 0.375, 0.375, 0.3091], ["As", 0.125, 0.625, 0.3091], ["Sb", 0.375, 0.875, 0.3091], ["As", 0.625, 0.125, 0.3091], ["Sb", 0.875, 0.375, 0.3091], ["As", 0.625, 0.625, 0.3091], ["Sb", 0.875, 0.875, 0.3091], ["Ga", 0.0087, 0.0, 0.2649], ["Ga", 0.2413, 0.25, 0.2649], ["Ga", 0.0087, 0.5, 0.2649], ["Ga", 0.2413, 0.75, 0.2649], ["Ga", 0.5087, 0.0, 0.2649], ["Ga", 0.7413, 0.25, 0.2649], ["Ga", 0.5087, 0.5, 0.2649], ["Ga", 0.7413, 0.75, 0.2649], ["As", 0.125, 0.375, 0.2208], ["Sb", 0.375, 0.125, 0.2208], ["As", 0.125, 0.875, 0.2208], ["Sb", 0.375, 0.625, 0.2208], ["As", 0.625, 0.375, 0.2208], ["Sb", 0.875, 0.125, 0.2208], ["As", 0.625, 0.875, 0.2208], ["Sb", 0.875, 0.625, 0.2208], ["Ga", 0.0087, 0.25, 0.1766], ["Ga", 0.2413, 0.0, 0.1766], ["Ga", 0.0087, 0.75, 0.1766], ["Ga", 0.2413, 0.5, 0.1766], ["Ga", 0.5087, 0.25, 0.1766], ["Ga", 0.7413, 0.0, 0.1766], ["Ga", 0.5087, 0.75, 0.1766], ["Ga", 0.7413, 0.5, 0.1766], ["As", 0.125, 0.125, 0.1325], ["Sb", 0.375, 0.375, 0.1325], ["As", 0.125, 0.625, 0.1325], ["Sb", 0.375, 0.875, 0.1325], ["As", 0.625, 0.125, 0.1325], ["Sb", 0.875, 0.375, 0.1325], ["As", 0.625, 0.625, 0.1325], ["Sb", 0.875, 0.875, 0.1325], ["Ga", 0.0178, 0.9974, 0.0919], ["Ga", 0.2409, 0.2532, 0.0857], ["Ga", 0.0142, 0.5002, 0.0873], ["Ga", 0.2416, 0.7433, 0.0885], ["Ga", 0.5035, 0.0065, 0.0881], ["Ga", 0.729, 0.2583, 0.0922], ["Ga", 0.5145, 0.4969, 0.0868], ["Ga", 0.7368, 0.7461, 0.0893], ["As", 0.1311, 0.3816, 0.0395], ["Sb", 0.3798, 0.1334, 0.0388], ["As", 0.1195, 0.8699, 0.0466], ["Sb", 0.3781, 0.6226, 0.0411], ["As", 0.6266, 0.3678, 0.0427], ["Sb", 0.8654, 0.12, 0.0606], ["As", 0.6181, 0.8745, 0.0459], ["Sb", 0.8692, 0.6202, 0.0462], ["Ga", 0.9798, 0.2536, 0.0156], ["Ga", 0.2697, 0.9614, 0.0084], ["Ga", 0.9563, 0.7908, 0.0067], ["Ga", 0.2386, 0.533, 0.9891], ["Ga", 0.5524, 0.2173, 0.9941], ["Ga", 0.7434, 0.0023, 0.0105], ["Ga", 0.4673, 0.7956, 0.0031], ["Ga", 0.7773, 0.4587, 0.0007], ["O", 0.4004, 0.6241, 0.5776], ["O", 0.128, 0.7604, 0.7774], ["Si", 0.0584, 0.6606, 0.9443], ["O", 0.5668, 0.3993, 0.7664], ["O", 0.251, 0.1756, 0.7956], ["N", 0.8388, 0.5788, 0.5153], ["O", 0.4226, 0.0577, 0.921], ["N", 0.8822, 0.3392, 0.9767], ["O", 0.9764, 0.7652, 0.4906], ["O", 0.7587, 0.8822, 0.7766], ["O", 0.2791, 0.942, 0.6518], ["N", 0.7163, 0.7747, 0.5084], ["O", 0.8508, 0.6694, 0.7897], ["Si", 0.9737, 0.6439, 0.517], ["Si", 0.8072, 0.5104, 0.7071], ["O", 0.3574, 0.7657, 0.8155], ["O", 0.5086, 0.6433, 0.9402], ["O", 0.7872, 0.6971, 0.585], ["O", 0.2362, 0.2311, 0.6202], ["O", 0.4994, 0.2282, 0.6112], ["O", 0.122, 0.6381, 0.9867], ["Ga", 0.7929, 0.2084, 0.9572], ["O", 0.7755, 0.0375, 0.7143], ["Si", 0.997, 0.8472, 0.5317], ["Si", 0.8551, 0.536, 0.7947], ["O", 0.146, 0.1358, 0.8601], ["N", 0.151, 0.3741, 0.8551], ["O", 0.062, 0.9324, 0.9542], ["Si", 0.5553, 0.2571, 0.5676], ["N", 0.6848, 0.1321, 0.9867], ["O", 0.9221, 0.3892, 0.4736], ["Si", 0.177, 0.3783, 0.7198], ["Si", 0.3906, 0.4019, 0.5114], ["O", 0.077, 0.3231, 0.6937], ["O", 0.9079, 0.932, 0.5514], ["Si", 0.1149, 0.8886, 0.9113], ["Si", 0.9509, 0.3184, 0.673], ["O", 0.7018, 0.7555, 0.9473], ["Si", 0.3407, 0.25, 0.7712], ["O", 0.2858, 0.6471, 0.6469], ["Si", 0.6619, 0.494, 0.8605], ["O", 0.2356, 0.4726, 0.6924], ["Ga", 0.847, 0.151, 0.8744], ["O", 0.4322, 0.8392, 0.695], ["Si", 0.1641, 0.7365, 0.7309], ["Si", 0.5064, 0.7023, 0.5627], ["O", 0.4077, 0.5642, 0.7899], ["O", 0.6899, 0.2761, 0.5802], ["N", 0.6067, 0.603, 0.5505], ["Si", 0.1686, 0.2555, 0.8835], ["Si", 0.4544, 0.0877, 0.7231], ["N", 0.7774, 0.4748, 0.8313], ["O", 0.1855, 0.5905, 0.5784], ["O", 0.1388, 0.4281, 0.7661], ["O", 0.1446, 0.1231, 0.4603], ["O", 0.6976, 0.2459, 0.7327], ["N", 0.8997, 0.8333, 0.7269], ["Si", 0.4025, 0.6005, 0.9146], ["O", 0.5114, 0.2177, 0.8715], ["Si", 0.4762, 0.4464, 0.797], ["O", 0.2024, 0.0178, 0.5869], ["O", 0.0636, 0.5351, 0.9218], ["Si", 0.1541, 0.492, 0.5458], ["O", 0.8423, 0.4745, 0.7533], ["Si", 0.5468, 0.9218, 0.6], ["N", 0.5769, 0.4895, 0.6223], ["O", 0.4011, 0.6196, 0.8681], ["O", 0.7784, 0.0842, 0.5152], ["O", 0.0761, 0.4041, 0.5716], ["Si", 0.3602, 0.9369, 0.9249], ["O", 0.1251, 0.9878, 0.7993], ["O", 0.9344, 0.5416, 0.6058], ["O", 0.2743, 0.657, 0.7267], ["N", 0.5244, 0.3392, 0.6861], ["Si", 0.335, 0.6301, 0.8234], ["O", 0.8639, 0.3847, 0.5518], ["O", 0.2292, 0.963, 0.9138], ["Si", 0.8718, 0.802, 0.7777], ["N", 0.5098, 0.264, 0.9424], ["O", 0.0206, 0.9432, 0.8822], ["O", 0.3216, 0.996, 0.8343], ["O", 0.4349, 0.5121, 0.4882], ["O", 0.4764, 0.7763, 0.5236], ["Si", 0.9337, 0.7293, 0.6919], ["O", 0.3333, 0.0232, 0.724], ["Si", 0.1306, 0.4578, 0.8134], ["Ga", 0.1159, 0.0843, 0.5136], ["O", 0.9787, 0.4774, 0.8184], ["Si", 0.889, 0.3981, 0.8507], ["Si", 0.5573, 0.8993, 0.6914], ["O", 0.7123, 0.3747, 0.4938], ["O", 0.894, 0.2129, 0.6966], ["O", 0.4526, 0.1794, 0.7588], ["O", 0.2011, 0.8576, 0.7147], ["Si", 0.765, 0.1681, 0.6992], ["Si", 0.2814, 0.6647, 0.599], ["O", 0.6953, 0.5343, 0.9625], ["Si", 0.5531, 0.4768, 0.6696], ["N", 0.2042, 0.5738, 0.8327], ["N", 0.9076, 0.3081, 0.6233], ["O", 0.6667, 0.6115, 0.8863], ["Si", 0.874, 0.0672, 0.5482], ["O", 0.5327, 0.1623, 0.5354], ["N", 0.2939, 0.5315, 0.9326], ["Si", 0.77, 0.9067, 0.7275], ["O", 0.2638, 0.799, 0.5907], ["Si", 0.9036, 0.912, 0.859], ["O", 0.3781, 0.3511, 0.8015], ["N", 0.6709, 0.4792, 0.7025], ["N", 0.0791, 0.5502, 0.5055], ["Si", 0.2923, 0.9276, 0.6046], ["N", 0.4932, 0.3815, 0.55], ["Si", 0.9167, 0.6788, 0.6006], ["O", 0.4172, 0.9652, 0.5912], ["Si", 0.097, 0.8563, 0.81], ["Si", 0.9472, 0.4107, 0.5888], ["Ga", 0.6294, 0.0518, 0.5197], ["O", 0.3914, 0.8486, 0.8882], ["O", 0.6251, 0.1375, 0.4598], ["N", 0.5823, 0.7024, 0.4532], ["O", 0.5771, 0.9471, 0.6469], ["Ga", 0.986, 0.3881, 0.9343], ["O", 0.7232, 0.2049, 0.9049], ["O", 0.0176, 0.1112, 0.9924], ["O", 0.5525, 0.9932, 0.7282], ["N", 0.9976, 0.7241, 0.5607], ["N", 0.6992, 0.196, 0.6544], ["O", 0.8346, 0.1083, 0.5928], ["O", 0.2984, 0.2421, 0.9012], ["O", 0.8993, 0.1078, 0.9283], ["O", 0.3645, 0.2972, 0.4817], ["O", 0.1298, 0.7516, 0.9168], ["O", 0.6497, 0.3997, 0.8951], ["O", 0.5393, 0.7832, 0.5995], ["O", 0.8322, 0.6409, 0.6994], ["Si", 0.4224, 0.1916, 0.9092], ["Si", 0.3187, 0.8632, 0.8464], ["Si", 0.5502, 0.226, 0.6556], ["O", 0.0567, 0.6829, 0.7077], ["Si", 0.619, 0.357, 0.7242], ["N", 0.9326, 0.7193, 0.9546], ["O", 0.5631, 0.9369, 0.4835], ["Si", 0.829, 0.8092, 0.9399], ["O", 0.4506, 0.556, 0.6895], ["O", 0.6731, 0.8344, 0.7039], ["Si", 0.7376, 0.6636, 0.5405], ["N", 0.3674, 0.8813, 0.9721], ["O", 0.6313, 0.9694, 0.5679], ["O", 0.5456, 0.4758, 0.8371], ["O", 0.1069, 0.9226, 0.5158], ["O", 0.9004, 0.2649, 0.8436], ["O", 0.2754, 0.2898, 0.7317], ["N", 0.9549, 0.8432, 0.8178], ["Si", 0.3169, 0.5815, 0.6881], ["Si", 0.7829, 0.2235, 0.6116], ["O", 0.181, 0.8348, 0.8497], ["O", 0.09, 0.2783, 0.9229], ["O", 0.901, 0.4414, 0.6835], ["O", 0.9873, 0.1347, 0.5356], ["O", 0.8342, 0.0233, 0.8478], ["Ga", 0.1925, 0.5063, 0.8868], ["Si", 0.2097, 0.0738, 0.8224], ["Si", 0.3133, 0.9127, 0.6962], ["Si", 0.5798, 0.7982, 0.4917], ["Si", 0.6026, 0.275, 0.9027], ["Si", 0.6518, 0.6317, 0.9341], ["O", 0.94, 0.7459, 0.6433], ["O", 0.8875, 0.4284, 0.8965], ["O", 0.8324, 0.8413, 0.8927], ["O", 0.475, 0.1318, 0.6787], ["Si", 0.8324, 0.4283, 0.5072], ["O", 0.2233, 0.1743, 0.5371], ["Si", 0.2247, 0.1546, 0.5841], ["N", 0.855, 0.9212, 0.9766], ["Si", 0.9617, 0.0238, 0.9616], ["Si", 0.5527, 0.49, 0.5756], ["O", 0.2693, 0.4321, 0.5326]]}, "structure_after_r2scan": {"lattice_angstrom": [[11.814, 0.0, 0.0], [0.0, 11.814, 0.0], [0.0, 0.0, 33.443]], "sites_fractional": [["Ga", 0.0482, 0.0315, 0.4234], ["Ga", 0.2609, 0.2261, 0.4442], ["Ga", 0.0319, 0.468, 0.451], ["Ga", 0.2121, 0.7898, 0.4824], ["Ga", 0.5621, 0.0006, 0.4289], ["Ga", 0.6901, 0.2603, 0.4492], ["Ga", 0.5145, 0.5465, 0.4431], ["Ga", 0.7595, 0.6797, 0.4598], ["As", 0.1479, 0.3673, 0.4013], ["Sb", 0.386, 0.1063, 0.3973], ["As", 0.1417, 0.8653, 0.3958], ["Sb", 0.3557, 0.6625, 0.3982], ["As", 0.6096, 0.3916, 0.3972], ["Sb", 0.8662, 0.1437, 0.4036], ["As", 0.6603, 0.8643, 0.3894], ["Sb", 0.8968, 0.6111, 0.4036], ["Ga", 0.0125, 0.2533, 0.3569], ["Ga", 0.2428, 0.0004, 0.3517], ["Ga", 0.0082, 0.7504, 0.3548], ["Ga", 0.2518, 0.5092, 0.3556], ["Ga", 0.5057, 0.2499, 0.3543], ["Ga", 0.7518, 0.0121, 0.3522], ["Ga", 0.5148, 0.7547, 0.3542], ["Ga", 0.746, 0.5046, 0.3562], ["As", 0.125, 0.125, 0.3091], ["Sb", 0.375, 0.375, 0.3091], ["As", 0.125, 0.625, 0.3091], ["Sb", 0.375, 0.875, 0.3091], ["As", 0.625, 0.125, 0.3091], ["Sb", 0.875, 0.375, 0.3091], ["As", 0.625, 0.625, 0.3091], ["Sb", 0.875, 0.875, 0.3091], ["Ga", 0.0087, 0.0, 0.2649], ["Ga", 0.2413, 0.25, 0.2649], ["Ga", 0.0087, 0.5, 0.2649], ["Ga", 0.2413, 0.75, 0.2649], ["Ga", 0.5087, 0.0, 0.2649], ["Ga", 0.7413, 0.25, 0.2649], ["Ga", 0.5087, 0.5, 0.2649], ["Ga", 0.7413, 0.75, 0.2649], ["As", 0.125, 0.375, 0.2208], ["Sb", 0.375, 0.125, 0.2208], ["As", 0.125, 0.875, 0.2208], ["Sb", 0.375, 0.625, 0.2208], ["As", 0.625, 0.375, 0.2208], ["Sb", 0.875, 0.125, 0.2208], ["As", 0.625, 0.875, 0.2208], ["Sb", 0.875, 0.625, 0.2208], ["Ga", 0.0087, 0.25, 0.1766], ["Ga", 0.2413, 0.0, 0.1766], ["Ga", 0.0087, 0.75, 0.1766], ["Ga", 0.2413, 0.5, 0.1766], ["Ga", 0.5087, 0.25, 0.1766], ["Ga", 0.7413, 0.0, 0.1766], ["Ga", 0.5087, 0.75, 0.1766], ["Ga", 0.7413, 0.5, 0.1766], ["As", 0.125, 0.125, 0.1325], ["Sb", 0.375, 0.375, 0.1325], ["As", 0.125, 0.625, 0.1325], ["Sb", 0.375, 0.875, 0.1325], ["As", 0.625, 0.125, 0.1325], ["Sb", 0.875, 0.375, 0.1325], ["As", 0.625, 0.625, 0.1325], ["Sb", 0.875, 0.875, 0.1325], ["Ga", 0.0176, 0.9968, 0.0915], ["Ga", 0.2418, 0.2516, 0.085], ["Ga", 0.0144, 0.4993, 0.0865], ["Ga", 0.2418, 0.7423, 0.0872], ["Ga", 0.503, 0.0058, 0.0878], ["Ga", 0.731, 0.2554, 0.0913], ["Ga", 0.5151, 0.4958, 0.0857], ["Ga", 0.7376, 0.7438, 0.0887], ["As", 0.1287, 0.3765, 0.0376], ["Sb", 0.3782, 0.1286, 0.037], ["As", 0.1154, 0.8665, 0.0448], ["Sb", 0.3757, 0.6174, 0.0385], ["As", 0.6251, 0.3626, 0.0408], ["Sb", 0.8638, 0.1144, 0.0583], ["As", 0.6161, 0.8722, 0.0452], ["Sb", 0.866, 0.6142, 0.0442], ["Ga", 0.9782, 0.2459, 0.0126], ["Ga", 0.2673, 0.9563, 0.0066], ["Ga", 0.9534, 0.7833, 0.0042], ["Ga", 0.2346, 0.5237, 0.9865], ["Ga", 0.5482, 0.2105, 0.9914], ["Ga", 0.7394, 0.9976, 0.008], ["Ga", 0.4647, 0.7925, 0.0027], ["Ga", 0.7763, 0.4506, 0.9979], ["O", 0.3896, 0.6107, 0.5719], ["O", 0.1228, 0.7491, 0.7727], ["Si", 0.053, 0.6496, 0.942], ["O", 0.5587, 0.3807, 0.7612], ["O", 0.2492, 0.1576, 0.7925], ["N", 0.8289, 0.5705, 0.5091], ["O", 0.418, 0.0431, 0.9167], ["N", 0.8803, 0.3307, 0.9737], ["O", 0.9711, 0.7535, 0.4878], ["O", 0.7512, 0.8638, 0.7726], ["O", 0.2855, 0.93, 0.6479], ["N", 0.7121, 0.7623, 0.5088], ["O", 0.8487, 0.6534, 0.7859], ["Si", 0.9686, 0.6324, 0.5142], ["Si", 0.8019, 0.4927, 0.7039], ["O", 0.3556, 0.7489, 0.8131], ["O", 0.5076, 0.6253, 0.9356], ["O", 0.7818, 0.6721, 0.5844], ["O", 0.2255, 0.2169, 0.6195], ["O", 0.4938, 0.2079, 0.6068], ["O", 0.1174, 0.6272, 0.9841], ["Ga", 0.7893, 0.2018, 0.9544], ["O", 0.7697, 0.0181, 0.7096], ["Si", 0.9892, 0.8352, 0.5292], ["Si", 0.8527, 0.5201, 0.7914], ["O", 0.142, 0.1229, 0.857], ["N", 0.1473, 0.3606, 0.8523], ["O", 0.0552, 0.9221, 0.9519], ["Si", 0.5496, 0.2412, 0.5638], ["N", 0.6802, 0.1256, 0.983], ["O", 0.9162, 0.3798, 0.4694], ["Si", 0.1724, 0.3606, 0.7171], ["Si", 0.3857, 0.3873, 0.5085], ["O", 0.0716, 0.3052, 0.6909], ["O", 0.8984, 0.9206, 0.5468], ["Si", 0.1087, 0.8768, 0.9099], ["Si", 0.9464, 0.3005, 0.6695], ["O", 0.6974, 0.7443, 0.9435], ["Si", 0.3379, 0.2329, 0.7685], ["O", 0.2816, 0.6275, 0.6432], ["Si", 0.6592, 0.4829, 0.8566], ["O", 0.2302, 0.454, 0.6889], ["Ga", 0.8436, 0.1383, 0.872], ["O", 0.427, 0.8172, 0.6922], ["Si", 0.1578, 0.7191, 0.7269], ["Si", 0.4971, 0.6855, 0.5569], ["O", 0.3992, 0.5468, 0.7854], ["O", 0.6839, 0.2639, 0.5763], ["N", 0.599, 0.5856, 0.5463], ["Si", 0.1646, 0.2424, 0.8808], ["Si", 0.4484, 0.0687, 0.7195], ["N", 0.7754, 0.4594, 0.8279], ["O", 0.1761, 0.5757, 0.5754], ["O", 0.135, 0.4119, 0.7628], ["O", 0.1447, 0.1098, 0.4583], ["O", 0.691, 0.2261, 0.7279], ["N", 0.8935, 0.8154, 0.7235], ["Si", 0.3992, 0.5836, 0.9113], ["O", 0.5073, 0.2031, 0.8682], ["Si", 0.4721, 0.4317, 0.7926], ["O", 0.1946, 0.0029, 0.5849], ["O", 0.0575, 0.5245, 0.9189], ["Si", 0.1478, 0.4776, 0.5424], ["O", 0.8379, 0.4588, 0.75], ["Si", 0.5381, 0.9048, 0.5956], ["N", 0.5705, 0.4785, 0.6191], ["O", 0.3986, 0.5978, 0.8646], ["O", 0.769, 0.0706, 0.5098], ["O", 0.0703, 0.3861, 0.5666], ["Si", 0.3546, 0.9233, 0.9226], ["O", 0.1207, 0.9735, 0.7963], ["O", 0.9371, 0.5263, 0.6033], ["O", 0.268, 0.6395, 0.723], ["N", 0.5191, 0.3215, 0.6812], ["Si", 0.3313, 0.6135, 0.8203], ["O", 0.8571, 0.3804, 0.5485], ["O", 0.2238, 0.9494, 0.9109], ["Si", 0.867, 0.787, 0.7747], ["N", 0.5053, 0.2512, 0.9388], ["O", 0.0192, 0.9293, 0.8786], ["O", 0.3162, 0.9786, 0.8317], ["O", 0.4293, 0.4953, 0.4834], ["O", 0.4712, 0.757, 0.5168], ["Si", 0.9286, 0.7114, 0.6891], ["O", 0.3286, 0.0019, 0.7212], ["Si", 0.1279, 0.4426, 0.8103], ["Ga", 0.1108, 0.0727, 0.5118], ["O", 0.9757, 0.4614, 0.8145], ["Si", 0.8866, 0.3829, 0.8474], ["Si", 0.551, 0.8792, 0.6877], ["O", 0.7076, 0.3628, 0.4899], ["O", 0.8881, 0.1929, 0.6914], ["O", 0.4482, 0.1613, 0.7548], ["O", 0.1934, 0.8366, 0.707], ["Si", 0.759, 0.1487, 0.6947], ["Si", 0.2737, 0.6487, 0.5958], ["O", 0.6978, 0.5223, 0.9579], ["Si", 0.5473, 0.46, 0.6663], ["N", 0.1997, 0.5594, 0.8292], ["N", 0.902, 0.2929, 0.6193], ["O", 0.6674, 0.6003, 0.8822], ["Si", 0.8653, 0.0556, 0.5429], ["O", 0.5287, 0.1491, 0.5304], ["N", 0.2882, 0.519, 0.9297], ["Si", 0.764, 0.888, 0.7238], ["O", 0.2536, 0.7834, 0.5881], ["Si", 0.9005, 0.8995, 0.8562], ["O", 0.3767, 0.3339, 0.7986], ["N", 0.6664, 0.4597, 0.6984], ["N", 0.0728, 0.539, 0.5026], ["Si", 0.2866, 0.9121, 0.601], ["N", 0.4871, 0.3666, 0.5469], ["Si", 0.9136, 0.662, 0.5989], ["O", 0.4094, 0.9465, 0.5842], ["Si", 0.0925, 0.8418, 0.8067], ["Si", 0.9436, 0.396, 0.5856], ["Ga", 0.6217, 0.034, 0.5168], ["O", 0.3836, 0.8317, 0.8864], ["O", 0.6176, 0.127, 0.4537], ["N", 0.5966, 0.6791, 0.4507], ["O", 0.5655, 0.9266, 0.6427], ["Ga", 0.9825, 0.3778, 0.9315], ["O", 0.7209, 0.1991, 0.9013], ["O", 0.016, 0.1042, 0.9886], ["O", 0.5474, 0.9747, 0.7237], ["N", 0.9876, 0.7118, 0.5578], ["N", 0.6926, 0.1768, 0.6499], ["O", 0.8279, 0.0964, 0.5874], ["O", 0.2944, 0.228, 0.8983], ["O", 0.8939, 0.0974, 0.9257], ["O", 0.3617, 0.2804, 0.4799], ["O", 0.1245, 0.7402, 0.9143], ["O", 0.6367, 0.39, 0.8908], ["O", 0.5329, 0.7665, 0.5932], ["O", 0.8269, 0.6225, 0.6945], ["Si", 0.4185, 0.1774, 0.9061], ["Si", 0.3134, 0.8458, 0.844], ["Si", 0.5433, 0.2071, 0.6516], ["O", 0.0502, 0.6621, 0.7048], ["Si", 0.6128, 0.3377, 0.7198], ["N", 0.9279, 0.7096, 0.9524], ["O", 0.563, 0.9199, 0.4789], ["Si", 0.8246, 0.7994, 0.9375], ["O", 0.4448, 0.5375, 0.6865], ["O", 0.6684, 0.816, 0.6992], ["Si", 0.7295, 0.6491, 0.5401], ["N", 0.3633, 0.8734, 0.9703], ["O", 0.625, 0.9556, 0.5649], ["O", 0.5481, 0.4701, 0.8299], ["O", 0.1007, 0.9097, 0.5141], ["O", 0.8981, 0.2498, 0.8402], ["O", 0.2718, 0.2731, 0.729], ["N", 0.9498, 0.8302, 0.8143], ["Si", 0.3112, 0.5631, 0.685], ["Si", 0.7763, 0.2094, 0.6078], ["O", 0.1765, 0.8159, 0.8454], ["O", 0.0856, 0.2672, 0.9199], ["O", 0.8952, 0.4223, 0.6804], ["O", 0.9767, 0.1229, 0.5286], ["O", 0.8316, 0.011, 0.8448], ["Ga", 0.1866, 0.4946, 0.8839], ["Si", 0.2056, 0.0581, 0.8201], ["Si", 0.3094, 0.893, 0.6926], ["Si", 0.5812, 0.7821, 0.4878], ["Si", 0.597, 0.2632, 0.8992], ["Si", 0.6503, 0.6194, 0.9301], ["O", 0.9369, 0.7313, 0.6406], ["O", 0.8841, 0.414, 0.893], ["O", 0.8291, 0.8297, 0.89], ["O", 0.4684, 0.1135, 0.675], ["Si", 0.8273, 0.4171, 0.5034], ["O", 0.2137, 0.1637, 0.5366], ["Si", 0.2151, 0.1405, 0.5834], ["N", 0.8497, 0.9125, 0.9737], ["Si", 0.9563, 0.0149, 0.9596], ["Si", 0.5473, 0.4739, 0.5727], ["O", 0.2635, 0.4216, 0.5279]]}, "definitions": "The barrier for holes is the channel's valence edge less the insulator's, and that for electrons is the insulator's conduction edge less the channel's. By our own rule, the glass's valence edge passes over one filled level for every 20 anions, which in oxides usually puts it 0.2 to 0.7 eV under the highest, and with nitrogen can put it further. Its conduction edge passes over up to as many empty levels that are spread over fewer than ten atoms.", "notes_on_the_results": {"why_null": "Most of this design's stacks have no gap, so charge can cross their interfaces and pin the line-up. The mean barriers are left null, as are those of each stack with no gap."}, "run_times": ["r²SCAN and HSE06 on the channel's crystal in our DFT code (8 atoms): 91 s on 16 vCPUs (AMD EPYC).", "melt, quench and vibrations of the glass with PET-MAD, 6 runs (119 atoms): 2,761 to 3,071 s each on 4 vCPUs (AMD EPYC).", "r²SCAN relaxation of the glass in our DFT code, 5 runs (119 atoms): 201 to 391 s each on 16 vCPUs (Intel Xeon).", "levels of the glass in our DFT code, once with HSE06 and twice with dielectric-dependent PBE0, 5 runs (119 atoms): 186 to 902 s each on 16 vCPUs (AMD EPYC, Intel Xeon).", "r²SCAN relaxation of the glass in our DFT code, with no result: 1,004 s on 16 vCPUs (Intel Xeon).", "melt and quench of the insulator on the channel with PET-MAD, 10 runs (265 atoms): 810 to 1,502 s each on 16 vCPUs (AMD EPYC, Intel Xeon).", "r²SCAN relaxation of the stack in our DFT code, 10 runs (265 atoms): 335 to 1,090 s each on 16 vCPUs (AMD EPYC, Intel Xeon)."]}